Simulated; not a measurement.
{"formula": "C4H16Br6N2Sn", "space_group": "Pnnm", "property": "spin–orbit splittings at the band edges", "method": {"name": "r²SCAN with spin–orbit coupling", "program": "dft", "known_error": "In our tests on 11 semiconductors with no atom heavier than tellurium, r²SCAN's split-off energies were typically 5% under the measured ones (in Carrier and Wei, arXiv:cond-mat/0403409), while its gaps are usually too narrow, and its spin splittings have had only one test against measurement (Sakano et al., arXiv:1205.3005)."}, "notes": ["The bands, and so the gap, were made self-consistent with spin–orbit coupling, with no atom moved.", "The crystal has an inversion, which with time reversal keeps every level twofold, so no band's spins are split.", "The remaining notes are on the crystal's structure and ground state.", "In a crystal of molecules, the gap in r²SCAN+rVV10 was typically 35 to 45% narrower than by G₀W₀ in our tests."], "structure": {"cell": {"a": 7.461, "b": 14.633, "c": 7.469}, "sites": [["N", "4g", 0.3188, 0.3668, 0], ["H", "4g", 0.0628, 0.4266, 0], ["H", "4g", 0.445, 0.7105, 0], ["H", "8h", 0.0806, 0.3213, 0.1195], ["H", "8h", 0.1417, 0.9044, 0.3907], ["H", "8h", 0.1286, 0.7397, 0.3809], ["Sn", "2a", 0, 0, 0], ["C", "4g", 0.1207, 0.3585, 0], ["C", "4g", 0.4117, 0.2772, 0], ["Br", "4g", 0.1856, 0.848, 0], ["Br", "8h", 0.21, 0.0664, 0.2495]], "relaxed_in": "r²SCAN+rVV10", "starting_structure": "a calculated one from the Materials Project"}, "values": {"r²SCAN_gap_without_the_coupling_eV": 2.13, "r²SCAN_gap_with_the_coupling_eV": 2.1, "valence_top_at": "Γ", "conduction_bottom_at": "Γ", "valence_spin_splitting_meV": 0, "valence_spin_splitting_coefficient_α_eV_Å": 0, "conduction_spin_splitting_meV": 0, "conduction_spin_splitting_coefficient_α_eV_Å": 0}, "ground_state": {"method": "r²SCAN+rVV10", "program": "dft", "energy_above_hull_meV_per_atom": 61, "magnetic_order": "none"}, "notes_on_the_results": {"notes": ["Without the coupling, neither edge is a threefold level that lies clear of the other bands, so no split-off energy is given."]}, "run_times": {"this_property": ["r²SCAN single point, 2 runs (58 atoms): 11 s (48 k-points) and 12 s (18 k-points) on 16 vCPUs.", "r²SCAN single point with band energies, 2 runs (58 atoms, 18 k-points): 7 s (bands at 4 k-points) and 24 s (bands at 22 k-points) on 16 vCPUs.", "r²SCAN+SOC single point with band energies (58 atoms, 18 k-points, with a search for the band edges over many further k-points): 30 s on 16 vCPUs (Intel Xeon).", "Together these used 22 vCPU-minutes."]}}